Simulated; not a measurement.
{"formula": "NbFeB4", "space_group": "Pbam", "property": "electric field gradients and quadrupole couplings", "method": {"name": "r²SCAN", "program": "dft", "known_error": "In our tests on 74 crystals, none a known magnet or with a U, 83 quadrupole couplings lay typically 10% from the measured ones, but small ones can be far off, and in four salts with nearly degenerate d orbitals Fe's Mössbauer splittings were mostly 1.6 to 3 times too large."}, "notes": ["The gradients are for atoms at rest. Vzz is the tensor's principal value of largest size. A coupling is the size of eQVzz/h, for the isotope's tabulated quadrupole moment Q (Stone, IAEA, INDC(NDS)-0833, 2021). A site's number counts its element's sites in the structure's order.", "The gradients are those of the magnetic state, whose order, uneven filling of the orbitals or slight distortion can give a site a gradient or an asymmetry that the structure's symmetry forbids. Where it makes a site's atoms differ, the largest is given. An NQR line leaves out the hyperfine field of that order, which would split it.", "The remaining notes are on the crystal's structure and ground state.", "r²SCAN puts the magnetic metals Cr, Fe and Co too low in energy beside many of their compounds, so one that has been made can seem unstable, most of all where that element is among its competing phases.", "r²SCAN can give a metal moments that are too large, or that the real one lacks, and can choose the wrong order."], "caution": "Some of these results are doubtful; see the notes after them.", "structure": {"cell": {"a": 5.714, "b": 11.083, "c": 3.148}, "sites": [["Nb", "4g", 0.1276, 0.1524, 0], ["Fe", "4g", 0.1353, 0.4093, 0], ["B", "4h", 0.0244, 0.6944, 0.5], ["B", "4h", 0.1164, 0.5479, 0.5], ["B", "4h", 0.1311, 0.9678, 0.5], ["B", "4h", 0.2096, 0.8124, 0.5]], "relaxed_in": "r²SCAN", "starting_structure": "a calculated one from the Alexandria database"}, "values": {"sites": {"Nb": {"Vzz_1e21_V_per_m2": -2.05, "asymmetry": 0.82, "isotope": "93Nb", "quadrupole_coupling_size_MHz": 15.9, "highest_NQR_line_MHz": 2.5}, "Fe": {"Vzz_1e21_V_per_m2": -0.77, "asymmetry": 0.4}, "B1": {"Vzz_1e21_V_per_m2": -0.81, "asymmetry": 0.15, "Vzz_axis": "at 16° to its shortest bond (to B)", "isotope": "11B", "quadrupole_coupling_size_MHz": 0.798, "highest_NQR_line_MHz": 0.401}, "B2": {"Vzz_1e21_V_per_m2": 0.61, "asymmetry": 0.25, "Vzz_axis": "along c", "isotope": "11B", "quadrupole_coupling_size_MHz": 0.594, "highest_NQR_line_MHz": 0.3}, "B3": {"Vzz_1e21_V_per_m2": -1.0, "asymmetry": 0.36, "Vzz_axis": "at 14° to its shortest bond (to B)", "isotope": "11B", "quadrupole_coupling_size_MHz": 0.986, "highest_NQR_line_MHz": 0.503}, "B4": {"Vzz_1e21_V_per_m2": -0.72, "asymmetry": 0.19, "Vzz_axis": "towards a neighbouring B", "isotope": "11B", "quadrupole_coupling_size_MHz": 0.708, "highest_NQR_line_MHz": 0.356}}}, "ground_state": {"method": "r²SCAN", "program": "dft", "energy_above_hull_meV_per_atom": 118, "magnetic_order": "antiferromagnetic"}, "notes_on_the_results": {"notes": ["By Löwdin's projections, B1's p orbital along the axis of Vzz holds 0.90 electrons, and the two across it 0.86 each on average; B3's p orbital along the axis of Vzz holds 0.92 electrons, and the two across it 0.86 each on average; B4's p orbital along the axis of Vzz holds 0.89 electrons, and the two across it 0.87 each on average. These counts move charge from anions to cations, so they compare only between sites with like neighbours, and to about 0.03 electron. In our tests an imbalance of under 0.2 electron followed the gradient poorly.", "At Nb and Fe, a coarser mesh of k-points may change the gradient by up to a quarter, or by 0.04 × 10²¹ V/m² where it is small.", "Where the asymmetry is near 1, Vzz's sign and axis say little."]}, "run_times": {"this_property": ["r²SCAN single point with electric field gradients, 2 runs (48 atoms, spin-polarised): 91 s (144 k-points) and 1.8 min (252 k-points) on 16 vCPUs (Intel Xeon).", "r²SCAN single point (48 atoms, 320 k-points, spin-polarised): 3.6 min on 16 vCPUs (Intel Xeon).", "Together these used 1.8 vCPU-hours."]}}